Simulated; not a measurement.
{"formula": "Rh2Ge3S3", "space_group": "R-3", "property": "orbital make-up of the electronic states", "method": {"name": "r²SCAN, with Löwdin's projections of the states", "program": "our DFT code", "known_error": "In our tests on 61 crystals, our DFT code and VASP agreed within 0.05 eV on a centre and 1 point on a share nine times in ten, but another choice of orbitals often changes a share by 10 to 60% of itself, and typically moves a centre by 0.1 eV, or by 0.3 for an early metal's d and 0.7 for a metal's p."}, "notes": ["Our DFT code projects the states on free atoms' orbitals, made orthogonal by Löwdin's method, and our own script averages over energy, so counts and shares are approximate.", "A shell's centre is the mean energy of the middle 80% of its filled states, over all its element's atoms, and its marks are the means around their 10% and 90% points. Its count includes its share of the bonds, so a formally empty shell has one too.", "Energies are from the valence-band top, and states are counted down to −12 eV, or −17 for Ge 4s, Ge 4p and S 3p. A shell may have gaps between its marks, so its centre is a mean and needn't be a level. Weight in a distant band can pull a mark far out, and the centre too.", "The shares of the highest filled and the lowest empty state are means over any states that are degenerate with them. Those within 0.3 eV can differ, since a flatter band nearby can outweigh that state.", "The rest of the states lies in shells that aren't named, such as most elements' outer s, or in no orbital, as between the atoms. Most metals' empty p shells aren't projected on, so their neighbours' counts and shares take in part of that weight."], "structure": {"cell": {"a": 11.743, "c": 14.449}, "sites": [["Rh", "6c", 0, 0, 0.2489], ["Rh", "18f", 0.0007, 0.4988, 0.7527], ["Ge", "18f", 0.0173, 0.1801, 0.3392], ["Ge", "18f", 0.0564, 0.599, 0.6018], ["S", "18f", 0.0259, 0.1883, 0.8339], ["S", "18f", 0.0501, 0.5959, 0.0953]], "relaxed_in": "r²SCAN", "starting_structure": "a calculated one from the Materials Project"}, "values": {"filled_shells": {"Rh 4d": {"electrons_per_atom": 8.2, "centre_eV": -3.24, "lower_mark_eV": -5.9, "upper_mark_eV": -1.8}, "Ge 4s": {"electrons_per_atom": 1.5, "centre_eV": -8.66, "lower_mark_eV": -11.9, "upper_mark_eV": -3.9}, "Ge 4p": {"electrons_per_atom": 2.3, "centre_eV": null, "lower_mark_eV": null, "upper_mark_eV": -1.5}, "S 3p": {"electrons_per_atom": 4.4, "centre_eV": -4.46, "lower_mark_eV": -7.8, "upper_mark_eV": -1.7}}, "shares_within_0.3_eV_of_the_valence_band_top_percent": {"S 3p": 50, "Rh 4d": 23, "Ge 4p": 18, "Ge 4s": 2, "the rest": 7}, "shares_within_0.3_eV_of_the_conduction_band_bottom_percent": {"Rh 4d": 38, "S 3p": 20, "Ge 4p": 16, "Ge 4s": 15, "the rest": 11}, "shares_of_the_highest_filled_state_percent": {"S 3p": 55, "Rh 4d": 25, "Ge 4p": 12, "Ge 4s": 1, "the rest": 5}, "shares_of_the_lowest_empty_state_percent": {"Rh 4d": 41, "S 3p": 19, "Ge 4s": 15, "Ge 4p": 13, "the rest": 12}}, "ground_state": {"method": "r²SCAN", "program": "our DFT code", "energy_above_hull_meV_per_atom": 0, "magnetic_order": "none"}, "notes_on_the_results": {"notes": ["Part of Ge 4p lies far down, among the s bands, which pull its lower mark down to −10.9 eV, and can pull its centre too, which comes out at −4.20 eV, so neither is given as a value.", "The remaining notes are on the crystal's structure and ground state.", "At its size, the gap in r²SCAN is typically 20 to 40% too narrow, by our tests, and can be under half the real one."]}, "run_times": {"this_property": ["Our DFT code, r²SCAN single point with density of states (32 atoms, 4×4×4 k-mesh, 7×7×7 k-mesh for the density of states): 69 s on 16 vCPUs (AMD EPYC)."]}}